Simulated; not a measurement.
{"formula": "Sr3MnN3", "space_group": "P6_3/m", "property": "Bader charges", "method": {"name": "r²SCAN, with Bader's analysis of the density", "program": "our DFT code", "known_error": "In our tests on over 100 crystals, our DFT code's and VASP's mean charges of an element differed by 0.01 e in the median, and by about 0.3 e at most, in perchlorates, where our DFT code's match a calculation with all the electrons."}, "notes": ["A Bader charge is not an oxidation state: in a salt it's usually smaller, and in an alloy it also counts how the atoms share the space.", "Our own script averages the atoms' charges, and gives any maximum of the density on a bond between two like atoms of a non-metal or metalloid to those atoms.", "Electrons between the atoms, as in an electride, count as an atom's unless the density has a maximum there.", "The remaining notes are on the crystal's structure and ground state.", "r²SCAN can give a metal moments that are too large, or that the real one lacks, and can choose the wrong order."], "caution": "The crystal's structure or ground state is in some doubt; see the notes after the results.", "structure": {"cell": {"a": 7.634, "c": 5.274}, "sites": [["Sr", "6h", 0.3635, 0.0889, 0.25], ["Mn", "2c", "1/3", "2/3", 0.25], ["N", "6h", 0.1203, 0.6942, 0.25]], "relaxed_in": "r²SCAN", "starting_structure": "a calculated one from the Materials Project"}, "values": {"mean_charges_e": {"Sr": 1.39, "Mn": 0.86, "N": -1.65}, "mean_basin_volumes_Å3": {"Sr": 19.7, "Mn": 14.9, "N": 18.6}, "electrons_outside_the_atoms_per_formula_unit": 0.11}, "ground_state": {"method": "r²SCAN", "program": "our DFT code", "energy_above_hull_meV_per_atom": 0, "magnetic_order": "ferromagnetic"}, "notes_on_the_results": {"notes": ["The density has maxima away from the nuclei, whose 0.11 electrons per formula unit belong to no atom.", "The basins leave out 2% of the cell, where the density is under 0.001 electrons per bohr³ or belongs to no atom.", "The remaining notes are on the crystal's structure and ground state.", "Learned potentials relaxed some other structures of this formula and put them higher, and DFT didn't calculate them, so one may still be lower.", "Without a U, r²SCAN may turn an insulating nitride with moments into a metal: in our tests HSE06 opened a gap of over 0.3 eV in 12 of 40 such metals."]}, "run_times": {"this_property": ["Our DFT code, r²SCAN single point with Bader charges (14 atoms, 320 k-points, spin-polarised): 55 s on 16 vCPUs (Intel Xeon)."]}}